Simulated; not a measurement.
{"material": "amorphous Al₅₀Hf₅₀ oxide", "nominal_atomic_percent": {"Al": 18.18, "Hf": 18.18, "O": 63.64}, "how_its_cells_were_made": "The learned potential PET-MAD-S 1.6 cooled 6 melts of about 99 atoms (starting temperature 4000 to 4500 K) at 88 to 98 K/ps, with its pressure corrected to DFT's, to 45% of their starting temperature, and then to 300 K in a few ps. VASP, in r²SCAN+rVV10 without spin, then relaxed each glass's atoms and volume at 0 K. Springs kept the hot anions from pairing. So fast a quench leaves more disorder than a real glass has, and the composition may really crystallise or unmix.", "cell": "Number 2 of 6. One cell's values scatter about the glass's.", "atoms_in_the_cell": {"Al": 18, "Hf": 18, "O": 63}, "structure": {"method": "A learned potential's quench, last relaxed in r²SCAN+rVV10 by our DFT code.", "cubic_cell_side_angstrom": 10.384, "positions_angstrom": {"Al": [[5.21, 0.88, 0.65], [0.37, 0.46, 9.67], [3.8, 2.41, 9.15], [1.47, 1.94, 7.12], [6.61, 8.4, 0.21], [2.07, 5.69, 5.96], [6.48, 10.29, 5.62], [6.25, 7.87, 3.26], [2.57, 3.05, 4.49], [8.35, 2.23, 4.78], [4.85, 5.31, 9.08], [8.01, 1.81, 9.83], [9.71, 6.83, 7.41], [9.08, 3.09, 7.23], [4.24, 8.23, 5.29], [0.74, 0.8, 4.13], [4.72, 9.82, 8.28], [9.49, 8.38, 2.78]], "Hf": [[2.19, 2.85, 1.28], [1.95, 9.59, 1.52], [2.35, 7.51, 8.42], [9.49, 9.99, 7.16], [4.15, 6.37, 1.45], [6.1, 3.42, 1.72], [1.2, 5.78, 2.41], [9.33, 3.33, 2.16], [0.97, 4.65, 9.16], [7.74, 0.36, 2.34], [9.73, 7.89, 10.31], [7.67, 5.17, 9.67], [8.85, 5.72, 4.82], [4.87, 2.77, 6.48], [4.13, 0.4, 3.49], [6.68, 7.72, 7.28], [5.27, 5.42, 4.6], [1.18, 8.27, 5.07]], "O": [[1.4, 2.06, 5.35], [9.03, 0.55, 9.1], [6.01, 1.27, 6.67], [7.82, 7.09, 0.07], [2.65, 5.01, 1.18], [8.74, 3.81, 5.64], [4.08, 2.1, 4.61], [0.24, 10.08, 5.45], [0.95, 6.69, 9.67], [5.59, 5.0, 0.29], [2.5, 7.61, 1.7], [5.53, 9.38, 4.23], [2.97, 9.36, 4.55], [3.16, 9.19, 8.52], [1.84, 6.39, 4.17], [4.11, 2.48, 0.83], [0.39, 3.26, 7.72], [5.76, 1.33, 2.41], [7.4, 0.78, 4.37], [0.33, 4.01, 0.76], [7.05, 6.31, 3.92], [3.84, 6.63, 9.64], [8.92, 8.24, 8.41], [9.87, 4.93, 3.27], [8.17, 3.24, 8.75], [8.2, 6.61, 6.52], [2.81, 7.39, 6.24], [6.1, 4.08, 5.71], [2.26, 5.43, 7.78], [8.91, 1.5, 6.46], [4.61, 0.83, 9.34], [2.28, 3.19, 9.61], [7.9, 4.28, 1.05], [7.77, 8.81, 3.09], [4.53, 7.16, 3.66], [7.72, 9.3, 6.38], [6.43, 2.19, 0.09], [6.34, 5.95, 8.38], [1.75, 3.69, 3.09], [9.18, 9.38, 1.23], [3.28, 4.44, 5.41], [3.17, 2.01, 7.44], [7.56, 3.15, 3.26], [6.62, 10.07, 0.75], [0.55, 8.2, 7.1], [3.89, 10.16, 1.53], [5.13, 9.28, 6.63], [9.76, 7.55, 4.34], [4.76, 3.7, 8.38], [5.72, 7.68, 1.53], [0.25, 5.84, 6.14], [0.85, 0.57, 7.99], [0.96, 9.2, 10.12], [4.86, 4.7, 2.74], [10.14, 7.05, 1.73], [0.64, 9.42, 3.11], [5.36, 6.91, 6.01], [2.2, 1.07, 2.99], [1.24, 1.14, 0.63], [5.98, 8.71, 8.97], [9.42, 5.53, 8.69], [8.76, 1.67, 1.07], [9.7, 1.73, 3.55]]}}, "density": {"method": "The volume that VASP's r²SCAN+rVV10 gave after the learned potential's quench.", "known_error": "It was 4% from the measured density (root mean square) in 45 oxide glasses and dense films.", "g_per_cm3": 6.98}, "thermal_conductivity": {"method": "Calculated by the harmonic theory of Allen and Feldman, in r²SCAN+rVV10 without spin, by our plane-wave PAW DFT code. That relaxed the cell's atoms again at its volume, to 0.003 eV/Å, and found its force constants by perturbation theory, at 500 eV and Γ. They were interpolated to 4×4×4 wavevectors, with the long-ranged forces of the Born charges. A mode's diffusivity sums its couplings to the others by the heat flux, and we gave that sum's delta function a Gaussian's standard deviation of 1.4 meV, which is four spacings of the lower half of the modes. The modes have Bose–Einstein statistics, and the structure is frozen at every temperature. Anharmonicity, the long free paths of sound waves, any electrons' heat and a film's interfaces are left out.", "known_error": "It usually reads low, and it failed its check on films. For about 55 bulk oxide glasses at room temperature, it gave a median 0.8 of the measured value, and 0.65 to 1.1 for eight in ten. About a quarter of those were measured as diffusivities, which we multiplied by our own heat capacities. For 19 oxide and nitride films the median was 0.8 too, but that range was 0.5 to 1.6, and it predicted the changes between one laboratory's films no better than assuming none. In–Zn and In–Ga–Zn oxides read 0.45 to 0.75, and no oxide of Hf or Zr could be checked. Other temperatures are nearly unchecked, and the cold values can be much lower still, as Si₃N₄'s was at 100 K.", "at_300_k_w_per_m_k": 0.889, "along_x_y_and_z_at_300_k_w_per_m_k": [0.893, 0.89, 0.885], "by_temperature_w_per_m_k": {"100 K": 0.377, "150 K": 0.555, "200 K": 0.698, "250 K": 0.808, "300 K": 0.889, "400 K": 0.995, "500 K": 1.06, "600 K": 1.09}}, "dielectric_response": {"method": "Perturbation theory in r²SCAN+rVV10 by our DFT code, on a shifted 2×2×2 mesh, with the ions' part from the harmonic modes at Γ. One soft mode can dominate that part in a cell.", "known_error": "These weren't themselves checked against measurements. In 356 oxide cells both constants were a median 2% above those of a method in VASP, whose static constant erred by about 25% against measured oxides. That one was 1.6 to 1.8 times too high for five of nine films with much La or Zr, and only 0.4 to 0.6 of the four highest measured constants, those of Nb₂O₅, SrTa₂O₆, LaLuO₃ and a bismuth borate.", "electronic_dielectric_constant": 3.74, "static_dielectric_constant": 15.3, "mean_born_charges_e": {"Al": 2.96, "Hf": 4.85, "O": -2.23}}, "run_times": ["r²SCAN+rVV10 relaxation, perturbation theory with a field and Allen–Feldman sums in our DFT code (99 atoms): 573 s on 16 vCPUs (AMD EPYC)."]}